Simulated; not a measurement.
{"material": "AlN with Ca on 16.7% of the cation sites and Si on 16.7% of the cation sites, as a (0001) film at +2% biaxial strain", "series": ["AlN with 8 X on cation sites and 8 Si on cation sites, in a cell of 48 formula units, as a film at +2% strain: the element X changes", "AlN with 8 Ca on cation sites and 8 X on cation sites, in a cell of 48 formula units, as a film at +2% strain: the element X changes", "AlN with n Ca on cation sites and n Si on cation sites, in a cell of 48 formula units, as a film at +2% strain: the number n changes", "AlN with 8 Ca on cation sites and 8 Si on cation sites, in a cell of 48 formula units, as a film: the strain changes"], "method": "Plane-wave PAW DFT in our DFT code, with static nuclei, in a neutral periodic cell of 48 formula units, Al32Ca8Si8N48. Structures were searched with the learned potential PET-MAD, which also proposed the steps, and relaxed on r²SCAN+rVV10's forces at the k-point (¼, ¼, ¼). Values in r²SCAN, PBEsol and LDA are each relaxed again in that functional, on its own lattice, and HSE06's are single points on the r²SCAN+rVV10 structures. Energies, gaps and charges are taken on four k-points that include Γ, after a search for lower electronic states, which also tries spin in the main method, and in the others if the gap is narrow. A gap is between the last filled and the first empty level there, a defect's included. The smooth cutoff is centred at 570 eV, or 510 eV in HSE06. The film is a bulk cell with no surfaces, whose plane is held at this strain from the same composition's stress-free wurtzite phase (positive is tensile). Its height is free. The cations are in one fixed quasi-random arrangement. Coordinations are Hoppe's effective ones, with their weighted bond lengths. The layered structure is the wurtzite's own cell, relaxed with each column's mean buckling held at zero, so it needn't be a minimum. Two cells' levels are lined up by the mean electrostatic potential at their N atoms. There is no vibrational, surface or interface energy.", "known_errors": ["The checks against measurements give mean differences, for r²SCAN+rVV10 unless another method is named. Our marks were set beforehand. A value's is in brackets, and changes between compositions or stresses have to be within 50% of their size, with 80% going the right way.", "The lattice constant a, against AlScN and GaScN films: 0.8% off on 13 values (mark 1%); the changes are 31% off; 9 of 9 go the right way. This met our marks.", "The ratio c/a, against AlScN, AlBN, GaScN and ZnMgO films: 0.9% off on 20 values (mark 1.5%); the changes are 33% off; 12 of 12 go the right way. This met our marks.", "The HSE06 gap, against AlScN, AlBN, AlYN and ZnMgO films: 12% off on 13 values (mark 10%); the changes are 39% off; 7 of 8 go the right way. This missed our marks.", "The dopant's share past which rock salt is lower than wurtzite, against where it first appears in films: 33% off on 4 values (mark 25%). This missed our marks. It's 49% against 35 to 40% in AlScN, 37% against 58% in ZnMgO, and 19% against 30% in AlCrN.", "Other dopants weren't checked, nor the effects of vacancies or strain.", "VASP's r²SCAN+rVV10 differs by 1% on 7 energies (of 339 meV per formula unit on average).", "In undoped crystals, on 33 energies (of 350 meV per formula unit on average), the differences from the RPA are 3% for r²SCAN+rVV10, 5% for r²SCAN, 9% for PBEsol, 6% for LDA and 4% for HSE06.", "A doped cell's stress-free phases are searched twice, the second time harder. So a lower form may remain.", "Another quasi-random arrangement of the dopants changed 36 energies between phases by 5% on average, and 27 meV per formula unit at most."], "energy_over_the_wurtzite_phase_meV_per_formula_unit": {"layered hexagonal (held flat)": {"r²SCAN+rVV10": 367.9, "r²SCAN": 373.9, "PBEsol": 319.3, "LDA": 319.8, "HSE06": 368.9, "methods_agree_on_the_sign": "yes"}}, "lowest_of_these": {"r²SCAN+rVV10": "wurtzite", "r²SCAN": "wurtzite", "PBEsol": "wurtzite", "LDA": "wurtzite", "HSE06": "wurtzite"}, "changes": {"from": "AlN with Ca on 16.7% of the cation sites and Si on 16.7% of the cation sites, as a (0001) film at 0% biaxial strain", "the layered hexagonal (held flat) phase's energy over the wurtzite phase's, in meV per formula unit": {"r²SCAN+rVV10": -116.5, "r²SCAN": -111.2, "PBEsol": -119.4, "LDA": -126.1, "HSE06": -115.0, "methods_agree_on_the_sign": "yes"}, "the wurtzite phase's gap, in eV": {"r²SCAN+rVV10": -0.17, "r²SCAN": -0.18, "PBEsol": -0.16, "LDA": -0.17, "HSE06": -0.18, "methods_agree_on_the_sign": "yes"}, "the wurtzite phase's last filled and first empty levels, in eV": {"HSE06": [0.01, -0.17]}}, "phases": {"wurtzite": {"search": "PET-MAD relaxed 17 starts, of which 17 kept this phase, and r²SCAN+rVV10 refined 1.", "r²SCAN+rVV10": {"a_A": 3.244, "c_A": 5.006, "c_over_a": 1.543, "mean_u": 0.3891, "least_and_most_buckling_of_a_column_A": [0.13, 0.73], "volume_per_cation_site_A3": 22.82, "by_element": {"Al": {"coordination": 3.8, "bond_A": 1.909, "bader_charge_e": 2.49}, "Ca": {"coordination": 4.1, "bond_A": 2.277, "bader_charge_e": 1.44}, "Si": {"coordination": 3.8, "bond_A": 1.783, "bader_charge_e": 3.11}, "N": {"coordination": 3.3, "bond_A": 1.885, "bader_charge_e": -2.42}}, "mean_stress_in_the_plane_GPa": 6.9}, "r²SCAN": {"a_A": 3.249, "c_A": 5.017}, "PBEsol": {"a_A": 3.251, "c_A": 5.004}, "LDA": {"a_A": 3.225, "c_A": 4.958}, "gap_eV": {"r²SCAN+rVV10": 2.74, "r²SCAN": 2.74, "PBEsol": 2.2, "LDA": 2.4, "HSE06": 3.5}}, "layered hexagonal (held flat)": {"r²SCAN+rVV10": {"a_A": 3.244, "c_A": 4.514, "c_over_a": 1.391, "mean_u": 0.5, "least_and_most_buckling_of_a_column_A": [0.0, 0.0], "volume_per_cation_site_A3": 20.57, "by_element": {"Al": {"coordination": 3.7, "bond_A": 1.88, "bader_charge_e": 2.51}, "Ca": {"coordination": 4.6, "bond_A": 2.201, "bader_charge_e": 1.38}, "Si": {"coordination": 3.5, "bond_A": 1.751, "bader_charge_e": 3.11}, "N": {"coordination": 3.3, "bond_A": 1.857, "bader_charge_e": -2.42}}, "mean_stress_in_the_plane_GPa": -14.8}, "r²SCAN": {"a_A": 3.249, "c_A": 4.541}, "PBEsol": {"a_A": 3.251, "c_A": 4.468}, "LDA": {"a_A": 3.225, "c_A": 4.414}, "gap_eV": {"r²SCAN+rVV10": 2.93, "r²SCAN": 2.93, "PBEsol": 2.38, "LDA": 2.59, "HSE06": 3.65}, "last_filled_and_first_empty_levels'_shifts_from_the_wurtzite_phase_eV": {"HSE06": [0.37, 0.52]}}}, "r²SCAN+rVV10_structure_of_the_wurtzite_phase": {"cell_A": [[9.733, 0.0, 0.0], [0.0, 11.238, 0.0], [0.0, 0.0, 10.013]], "fractional_positions": {"Al": "0.9974 0.9978 0.0011; 0.1732 0.2460 0.0018; 0.0045 0.1572 0.2489; 0.9981 0.9973 0.5003; 0.1642 0.2570 0.5031; 0.9988 0.1692 0.7496; 0.1593 0.4189 0.7416; 0.9858 0.6667 0.2523; 0.1628 0.9117 0.2492; 0.0013 0.5007 0.5053; 0.9973 0.6630 0.7480; 0.1532 0.9054 0.7515; 0.3324 0.1601 0.2543; 0.4996 0.4228 0.2470; 0.5022 0.2566 0.4942; 0.3302 0.5048 0.0164; 0.4981 0.7313 0.0040; 0.5108 0.9185 0.2573; 0.5210 0.7530 0.4965; 0.5138 0.9013 0.7524; 0.8400 0.2602 0.9963; 0.6697 0.1690 0.2546; 0.6706 0.0037 0.5036; 0.8373 0.2474 0.4993; 0.6704 0.1783 0.7434; 0.8409 0.4181 0.7448; 0.6684 0.4955 0.0080; 0.8269 0.9188 0.2619; 0.6695 0.5003 0.4983; 0.8328 0.7535 0.5095; 0.6742 0.6613 0.7464; 0.8383 0.9271 0.7458", "Ca": "0.1601 0.4077 0.2377; 0.3335 0.9885 0.9843; 0.3319 0.9909 0.4930; 0.3373 0.1600 0.7349; 0.5071 0.4220 0.7592; 0.3353 0.6899 0.7446; 0.6598 0.0181 0.9861; 0.8229 0.7569 0.9814", "Si": "0.9998 0.4995 0.0006; 0.1652 0.7356 0.0068; 0.1438 0.7480 0.4974; 0.5009 0.2651 0.0139; 0.3344 0.6635 0.2570; 0.3222 0.4965 0.5059; 0.8322 0.4197 0.2504; 0.6707 0.6656 0.2603", "N": "0.9948 0.9919 0.1944; 0.1671 0.2162 0.1841; 0.0014 0.1648 0.4387; 0.1677 0.4262 0.4578; 0.0076 0.0062 0.6878; 0.1417 0.2630 0.6889; 0.0053 0.1687 0.9434; 0.1568 0.4204 0.9645; 0.9636 0.5100 0.1776; 0.1698 0.7365 0.1913; 0.9986 0.6628 0.4415; 0.1353 0.8884 0.4315; 0.9985 0.5028 0.6930; 0.1309 0.7547 0.6667; 0.0283 0.6448 0.9435; 0.1363 0.8779 0.9471; 0.3359 0.9887 0.2262; 0.5054 0.2526 0.1965; 0.3312 0.1936 0.4401; 0.4890 0.4332 0.4429; 0.3314 0.9544 0.7252; 0.5245 0.2474 0.6699; 0.3537 0.1988 0.9592; 0.4958 0.4192 0.9949; 0.3486 0.5201 0.2038; 0.5040 0.7337 0.2087; 0.3141 0.6651 0.4390; 0.5315 0.9048 0.4385; 0.3123 0.4986 0.6750; 0.5385 0.7513 0.6732; 0.3199 0.6653 0.9726; 0.5159 0.8763 0.9365; 0.6712 0.0062 0.2128; 0.8360 0.2680 0.1920; 0.6733 0.1727 0.4397; 0.8395 0.4171 0.4272; 0.6692 0.0078 0.6974; 0.8387 0.2539 0.6906; 0.6596 0.2196 0.9383; 0.8488 0.4268 0.9420; 0.6782 0.5053 0.2059; 0.8166 0.7482 0.2162; 0.6738 0.6607 0.4339; 0.8346 0.9168 0.4540; 0.7003 0.5090 0.6767; 0.8373 0.7518 0.7040; 0.6374 0.6375 0.9309; 0.8493 0.9406 0.9240"}}, "run_times": ["one phase's search with PET-MAD, and its r²SCAN+rVV10 relaxations in our DFT code, 2 runs (96 atoms): 177 to 257 s each on 8 vCPUs (AMD EPYC).", "one phase's r²SCAN+rVV10 relaxations in our DFT code as a clamped film, with starts and steps from PET-MAD (96 atoms): 279 s on 8 vCPUs (Intel Xeon).", "one route's r²SCAN+rVV10 relaxations and elastic bands in our DFT code, with starts and steps from PET-MAD (96 atoms): 570 s on 8 vCPUs (AMD EPYC 9755).", "r²SCAN+rVV10 single points in our DFT code, with a search for lower electronic states and Bader charges (96 atoms): 276 s on 8 vCPUs (AMD EPYC 9755).", "the phases, bands and saddle relaxed again in r²SCAN, in our DFT code, with steps from PET-MAD (96 atoms): 430 s on 8 vCPUs (AMD EPYC 9755).", "r²SCAN single points in our DFT code, with a search for lower electronic states (96 atoms): 71 s on 8 vCPUs (AMD EPYC 9755).", "the phases, bands and saddle relaxed again in PBEsol, in our DFT code, with steps from PET-MAD (96 atoms): 430 s on 8 vCPUs (AMD EPYC 9755).", "PBEsol single points in our DFT code, with a search for lower electronic states (96 atoms): 60 s on 8 vCPUs (AMD EPYC 9755).", "the phases, bands and saddle relaxed again in LDA, in our DFT code, with steps from PET-MAD (96 atoms): 510 s on 8 vCPUs (AMD EPYC 9755).", "LDA single points in our DFT code, with a search for lower electronic states (96 atoms): 46 s on 8 vCPUs (AMD EPYC 9755).", "HSE06 single points in our DFT code, with a search for lower electronic states (96 atoms): 23 s on one H100."]}